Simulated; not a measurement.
{"title": "H₂ breaking the Ge–Ge back bond of (*Ge)(*GeH)₂GeH, on Ge(110), with one H on each top Ge atom", "sort": "cleavage of a back bond", "process": "chemical etching, by neutral molecules or atoms in a vacuum, with no ions, light or solvent", "equation": "(*Ge)(*GeH)₂GeH + H₂(g) → (*GeH)₂GeH₂ + *GeH", "notation": "A star marks an atom that is bound to the rest of the solid, a dot a dangling bond, and (g) one molecule or atom in the gas.", "surface": "Ge(110), with one H on each top Ge atom.", "molecules": ["H₂, hydrogen"], "series": [{"series": "A molecule breaks one of a surface atom's bonds (the proton's relay: none; the surface: Ge(110), with one H on each top Ge atom; the site: 1; the bond: to *Ge (a back bond); the atom's end groups: H; the atom's bonds to the solid: 3)", "what_changes": "the etchant", "here": "H₂"}, {"series": "A molecule breaks one of a surface atom's bonds (the etchant: H₂; the proton's relay: none; the surface: Ge(110), with one H on each top Ge atom; the site: 1; the atom's end groups: H; the atom's bonds to the solid: 3; the kind of bond: one to the solid)", "what_changes": "the bond", "here": "to *Ge (a back bond)"}, {"series": "A molecule breaks one of a surface atom's bonds (the etchant: H₂; the proton's relay: none; the atom's end groups: H; the atom's bonds to the solid: 3; the kind of bond: one to the solid)", "what_changes": "the surface and its site, and where an atom has unlike bonds the one that breaks", "here": "Ge(110), with one H on each top Ge atom; site 1; (*Ge)(*GeH)₂GeH; bond to *Ge (a back bond)"}], "method": {"slab": "The slab was cut from the bulk crystal, with 5 atomic layers and an H-capped back. The lowest layer and its H are held. For this record DFT relaxed all but the 24 held atoms of the slab's 84 (Ge₆₀H₂₄), in a periodic cell of 12.00 by 11.31 Å at 90° (1.36 nm²) that is 30 Å high. The cell's sides and the held atoms' places were set beforehand, with our DFT code, another plane-wave PAW code.", "dft": "Plane-wave PAW DFT in VASP 6.6.1, with a cutoff of 500 eV, a 2×2 mesh of k-points shifted from Γ by 0.5 and 0.5 of a step, Gaussian smearing of 0.01 eV and a dipole correction. Each gas is one molecule in a box, at the same cutoff. The PAW datasets are VASP's Ge_GW, Ge_d and H_GW, whose projectors are applied in real space on slabs. Of an element's two, the one with the d shell as valence is for its atoms in the bonds that the search named, those that leave, those bound to N, O or F before the step, and a gas's. Structures were converged on r²SCAN+rVV10's own forces, to 0.045 eV/Å unless a doubt says otherwise, by our optimiser, in which a learned potential only chooses the next point. Each energy is then a single point from a fresh start, with its total moment held at a whole number. Where a closed shell on a slab had orbitals that polarise easily, or a narrow gap, a start with opposed moments was tried too, and a triplet if that won, if the gap was narrow or, in r²SCAN+rVV10, if one atom had filled and empty levels close together. A molecule with a small gap was tried at other total moments. Other methods began from r²SCAN+rVV10's moments, and on a slab kept an open shell's total. The lowest state is given, and that search can miss a lower one. The values in HSE06-D3(BJ), rev-vdW-DF2 and RPBE are such single points on r²SCAN+rVV10's structures, and not those methods' own minima or saddles. RPBE has no dispersion term, so can put a state that dispersion binds, as it does a large adsorbed molecule, far too high. Short launches in RPBE start each run, seed its spins, and print the charges of r²SCAN+rVV10's orbitals, which they then hold still. Their energies and forces, of which VASP can warn, aren't used. HSE06's exact exchange is on VASP's coarser grid (PRECFOCK = Fast), which by an estimate puts about 1% of such cases off by 0.02 to 0.05 eV, or over 10% of a small value.", "search": "Paths were searched with the potential PET-MAD (PET-MAD-S 1.6, learned from r²SCAN without spin), with D3(BJ) added. From 1 choice of reacting atoms it relaxed 285 poses with the bonds half made, tried to climb from 3 of them to saddles, and drove the bonds from 30 other starts, and found 29 paths, repeats included. 3 of the lowest paths were then tried in DFT. The record gives one that runs downhill from the gas if there is one, and otherwise the lowest, preferring those without side reactions. Each saddle has a negative curvature in DFT, and was followed down on both sides. A lower path, or another reaction altogether, may exist. Any barrier between the gas and the path's start wasn't searched for in DFT. Beside those counts, a second search from 22 new starts, with another learned potential, offered DFT two further paths. The lowest product was also sought by a second search, from new starts.", "clusters": "A value “on a cluster” is the slab's in HSE06-D3(BJ), plus the named method's less HSE06-D3(BJ)'s on H18Ge7, which is cut from each structure around the reacting atoms, with H on its 13 cut bonds. A gas is its own cluster. Those runs are PySCF's, all-electron and scalar-relativistic (X2C), with density fitting and no counterpoise correction. The functionals are in x2c-TZVPPall with added diffuse functions, and the VV10 and rVV10 terms are evaluated on densities that were converged without them. Whatever the cluster leaves out, such as most of a molecule's binding by dispersion, stays the hybrid's. As a test of the cut, the change from r²SCAN+rVV10 to HSE06-D3(BJ) in the barrier differs by 0.02 eV between cluster and slab, or 1% of that value. In six steps of deposition, ωB97M-V's values on a cluster lay a mean 0.07 eV (6%) from its values on the whole slab in our DFT code, mostly binding more, and 0.19 eV (25%) for one adsorption.", "zero_point_terms": "They are harmonic, from the vibrations of 12 atoms at and around the reacting bonds, with all the others held. DFT's are from central differences of 0.03 Å, which soften the turning of an X–H, so that a free H₂'s or HF's reads up to about 200i cm⁻¹. "}, "known_errors": ["Where 17 saddles from the same search were set against experiments, mostly for small molecules on silicon and metals, r²SCAN+rVV10's energy from the gas was off by 0.38 eV on average (70% of their mean size), and too low in 16. Against seven measured activation energies of eliminations from silanes, halodisilanes and germanes in the gas, r²SCAN+rVV10 with zero-point terms was off by 0.18 eV on average (8%), and missed our mark on the changes between like reactions (0.28 eV off, or about 100% of their mean size). On those molecules ωB97M-V (7%) and CCSD(T) (5%) met our marks. The highest step of one atom's removal didn't predict the measured activation energies of eight whole etches of Si and SiO₂, and missed our mark. Three of those, all by halogens or their atoms, had a stage for which no path to a stable product was found, and the other five were off by 0.8 eV on average (about 80%). These checks, and any counts of repeated searches, are from calculations in our DFT code, another code. The quickest 26 of 28 steps that were searched afresh in both codes had the same sort of outcome, though in one a search found only a part of the path. Their r²SCAN+rVV10 barriers and other energies differed by a mean 0.018 eV (under 2%), and by at most 0.05 eV but for two reaction energies (0.13 and 0.28 eV), whose searches probably found different products. The other 2 weren't compared.", "In a random 44 steps with a whole barrier, a harder search from another seed moved that by a mean 0.04 eV (3%), and lowered no highest saddle by over 0.05 eV, but in two it found only a barrier 0.3 or 0.5 eV (5 or 48%) higher. Of eight with a partial or stray path, it lowered one by 1.05 eV (75% of those barriers' mean). Of 11 with no barrier, it gave a saddle in one. ", "Energies are electronic ones, extrapolated to no smearing, with no zero-point, thermal or entropy terms and no spin–orbit coupling. They hold for this slab and coverage, and the slab's size wasn't varied for this case."], "reacting_bonds": {"mechanism_searched": "The reacting Ge atom gains H, and the Ge atom from which it parts gains H.", "site_and_mechanism": "directly", "bonds_to_form": ["Ge49–H85", "Ge45–H86"], "bonds_to_break": ["H85–H86", "Ge49–Ge45"]}, "outcome": "One saddle was found on the path.", "values": [{"quantity": "barrier", "definition": "The energy of the saddle less that of intermediate 1.", "eV": {"r²SCAN+rVV10": 2.57, "HSE06-D3(BJ)": 2.55, "rev-vdW-DF2": 2.3, "RPBE": 2.4, "ωB97M-V on a cluster": 2.67}, "agreement": "The slab's 3 methods with dispersion span 0.27 eV, or 11% of r²SCAN+rVV10's value.", "zero_point_term_to_add_eV": {"r²SCAN+rVV10": 0.03}}, {"quantity": "saddle's energy from the gas", "definition": "The energy of the saddle less that of the reactants apart. It's negative where the saddle lies below the gas's level.", "eV": {"r²SCAN+rVV10": 2.54, "HSE06-D3(BJ)": 2.5, "rev-vdW-DF2": 2.27, "RPBE": 2.41, "ωB97M-V on a cluster": 2.62}, "agreement": "The slab's 3 methods with dispersion agree on the sign, and span 0.27 eV, or 11% of r²SCAN+rVV10's value. RPBE, without dispersion, has the same sign as r²SCAN+rVV10.", "zero_point_term_to_add_eV": {"r²SCAN+rVV10": 0.06}}, {"quantity": "reverse barrier", "definition": "The energy of the saddle less that of the path's end.", "eV": {"r²SCAN+rVV10": 1.93, "HSE06-D3(BJ)": 1.87, "rev-vdW-DF2": 1.66, "RPBE": 1.75, "ωB97M-V on a cluster": 2.06}, "agreement": "The slab's 3 methods with dispersion span 0.27 eV, or 14% of r²SCAN+rVV10's value.", "zero_point_term_to_add_eV": {"r²SCAN+rVV10": -0.07}}, {"quantity": "adsorption energy", "definition": "The energy of intermediate 1 less that of the reactants apart. It's negative where the gas binds, before it reacts. Only places near the reacting sites were searched.", "eV": {"r²SCAN+rVV10": -0.03, "HSE06-D3(BJ)": -0.05, "rev-vdW-DF2": -0.04, "RPBE": 0.02, "ωB97M-V on a cluster": -0.04}, "agreement": "The slab's 3 methods with dispersion agree on the sign, and span 0.02 eV.", "zero_point_term_to_add_eV": {"r²SCAN+rVV10": 0.03}}, {"quantity": "reaction energy", "definition": "The energy of the path's end less that of the reactants apart. It's negative where the step releases energy. The product is the minimum in which this path ends, and may not be the lowest.", "eV": {"r²SCAN+rVV10": 0.61, "HSE06-D3(BJ)": 0.62, "rev-vdW-DF2": 0.61, "RPBE": 0.66, "ωB97M-V on a cluster": 0.57}, "agreement": "The slab's 3 methods with dispersion agree on the sign, and span 0.01 eV, or 2% of r²SCAN+rVV10's value. RPBE, without dispersion, has the same sign as r²SCAN+rVV10.", "zero_point_term_to_add_eV": {"r²SCAN+rVV10": 0.13}}], "rate_constants": {"about": "log₁₀ of rates in s⁻¹ over one saddle at one site, by harmonic transition-state theory. Each takes its method's energies, and r²SCAN+rVV10's quantum vibrations of the atoms that the zero-point terms cover, with those under 50 cm⁻¹ raised to that. The spread is that of the methods with dispersion. It isn't the whole error, since tunnelling, other paths, anharmonic motion and the other atoms' entropy are left out. None is given where a barrier is too low for the theory, or from a molecule that the method binds by under 3kT. They haven't been checked against measurements, and aren't rates of growth or etching.", "tables": [{"of": "From the gas over the saddle. It's for a free site and an ideal gas at 1 Torr, and holds while adsorbed molecules mostly desorb again. None is given where they would mostly fill the site.", "rates": [{"celsius": 25, "log10_per_second": {"r²SCAN+rVV10": -38.6, "HSE06-D3(BJ)": -37.8, "rev-vdW-DF2": -33.9, "RPBE": -36.4, "ωB97M-V on a cluster": -40.0}, "spread_in_decades": 6.1}, {"celsius": 250, "log10_per_second": {"r²SCAN+rVV10": -19.9, "HSE06-D3(BJ)": -19.4, "rev-vdW-DF2": -17.2, "RPBE": -18.6, "ωB97M-V on a cluster": -20.7}, "spread_in_decades": 3.5}, {"celsius": 600, "log10_per_second": {"r²SCAN+rVV10": -9.9, "HSE06-D3(BJ)": -9.6, "rev-vdW-DF2": -8.3, "RPBE": -9.2, "ωB97M-V on a cluster": -10.4}, "spread_in_decades": 2.1}]}, {"of": "Backwards from the path's end over the saddle.", "rates": [{"celsius": 25, "log10_per_second": {"r²SCAN+rVV10": -18.6, "HSE06-D3(BJ)": -17.6, "rev-vdW-DF2": -13.9, "RPBE": -15.5, "ωB97M-V on a cluster": -20.7}, "spread_in_decades": 6.8}, {"celsius": 250, "log10_per_second": {"r²SCAN+rVV10": -4.7, "HSE06-D3(BJ)": -4.2, "rev-vdW-DF2": -2.1, "RPBE": -3.0, "ωB97M-V on a cluster": -6.0}, "spread_in_decades": 3.9}, {"celsius": 600, "log10_per_second": {"r²SCAN+rVV10": 2.6, "HSE06-D3(BJ)": 3.0, "rev-vdW-DF2": 4.2, "RPBE": 3.7, "ωB97M-V on a cluster": 1.9}, "spread_in_decades": 2.3}]}]}, "notes": ["Where two minima follow each other on the path, the saddle between them wasn't located. They can differ in conformation or in bonding.", "A separate search over sites and conformers found no product of this equation alone that lies more than 0.05 eV below this path's.", "The first search's path had its top at +2.88 eV from the reactants apart in r²SCAN+rVV10, and a saddle at which none of the step's bonds was clearly changing. So the search was repeated from another seed. This record gives the second path. The first's end, which may have reacted further, lies at +0.61 eV."], "states": {"about": "All of these are r²SCAN+rVV10's, unless a key names another method. An atom's number is its place in the cell, and a bonded neighbour is any atom within about 1.3 times the sum of the covalent radii, which at a saddle can be a mere contact. Energies count from the surface before the step, with any arriving gas far away. An imaginary wavenumber is from DFT's curvature along a direction that the optimiser's model gave, so its size is roughly a lower limit. Stiff vibrations are the harmonic ones above 1300 cm⁻¹, of the atoms around the reacting bonds alone. A slab's gap and edges are those of the whole thin slab at its k-points, surface states and underside included, so they aren't the material's own. Those points omit Γ, so they can overstate even the slab's gap, and serve only to compare states. Where a molecule has no bound empty level, its LUMO is a state of its box. The dipole is the whole cell's, and is positive where its positive end is on top. Bader's charges are left out where their basins were doubtful, and on a slab with covalent bonds between like atoms, where their signs can mislead. Hirshfeld's are on another scale, and are usually several times smaller. ", "in_order": [{"state": "the surface before the step", "is": "a minimum", "lengths_Å": {"Ge49–Ge45": 2.44}, "stiff_vibrations_per_cm": [2040, 2060, 2064], "bonded_neighbours_Å": {"Ge45": "Ge49 2.44, Ge28 2.44, Ge39 2.45, Ge37 2.45", "Ge49": "H73 1.54, Ge55 2.43, Ge57 2.43, Ge45 2.44"}, "hirshfeld_charges_e": {"Ge45": 0.0, "Ge49": 0.06}, "gap_eV": {"r²SCAN+rVV10": 2.13, "HSE06-D3(BJ)": 2.47}, "band_edges_from_the_vacuum_eV": {"r²SCAN+rVV10": {"highest_filled": -4.97, "lowest_empty": -2.84}, "HSE06-D3(BJ)": {"highest_filled": -5.14, "lowest_empty": -2.68}}, "dipole_e_Å": 0.0}, {"state": "the arriving gas", "is": "a molecule of H₂", "lengths_Å": {"H85–H86": 0.74}, "stiff_vibrations_per_cm": [4388], "bonded_neighbours_Å": {"H85": "H86 0.74", "H86": "H85 0.74"}, "hirshfeld_charges_e": {"H85": 0.0, "H86": 0.0}, "homo_lumo_gap_eV": {"r²SCAN+rVV10": 10.86, "HSE06-D3(BJ)": 11.46}}, {"state": "the path's start", "is": "a minimum", "energy_eV": -0.02, "lengths_Å": {"Ge49–H85": 4.23, "Ge45–H86": 5.95, "H85–H86": 0.74, "Ge49–Ge45": 2.43}}, {"state": "intermediate 1", "is": "a minimum", "energy_eV": -0.03, "lengths_Å": {"Ge49–H85": 4.94, "Ge45–H86": 5.29, "H85–H86": 0.74, "Ge49–Ge45": 2.43}, "stiff_vibrations_per_cm": [2041, 2063, 2066, 4368], "bonded_neighbours_Å": {"Ge45": "Ge49 2.43, Ge28 2.44, Ge39 2.45, Ge37 2.45", "Ge49": "H73 1.54, Ge57 2.43, Ge55 2.43, Ge45 2.43", "H85": "H86 0.74", "H86": "H85 0.74"}, "hirshfeld_charges_e": {"Ge45": 0.0, "Ge49": 0.06, "H85": 0.0, "H86": -0.01}, "gap_eV": {"r²SCAN+rVV10": 2.13, "HSE06-D3(BJ)": 2.47}, "dipole_e_Å": 0.0}, {"state": "the saddle", "is": "a saddle", "energy_eV": 2.54, "lengths_Å": {"Ge49–H85": 1.93, "Ge45–H86": 2.36, "H85–H86": 0.82, "Ge49–Ge45": 3.46}, "angles_deg": {"H86–H85–Ge49": 79, "Ge45–Ge49–H85": 65, "H85–H86–Ge45": 177, "Ge49–Ge45–H86": 33}, "imaginary_wavenumber_per_cm": 606, "stiff_vibrations_per_cm": [1963, 2026, 2027, 3084], "bonded_neighbours_Å": {"Ge45": "Ge28 2.47, Ge37 2.48, Ge39 2.48", "Ge49": "H73 1.56, H85 1.93, H86 1.95, Ge55 2.44, Ge57 2.44", "H85": "H86 0.82, Ge49 1.93", "H86": "H85 0.82, Ge49 1.95"}, "hirshfeld_charges_e": {"Ge45": -0.07, "Ge49": 0.24, "H85": 0.03, "H86": 0.01}, "gap_eV": {"r²SCAN+rVV10": 1.36, "HSE06-D3(BJ)": 1.79}, "dipole_e_Å": 0.25}, {"state": "the path's end", "is": "a minimum", "energy_eV": 0.61, "lengths_Å": {"Ge49–H85": 1.53, "Ge45–H86": 1.54, "H85–H86": 2.35, "Ge49–Ge45": 4.08}, "stiff_vibrations_per_cm": [2051, 2053, 2055, 2083, 2101], "bonded_neighbours_Å": {"Ge45": "H86 1.54, Ge28 2.43, Ge39 2.44, Ge37 2.44", "Ge49": "H85 1.53, H73 1.54, Ge55 2.45, Ge57 2.45", "H85": "Ge49 1.53", "H86": "Ge45 1.54"}, "hirshfeld_charges_e": {"Ge45": 0.04, "Ge49": 0.13, "H85": -0.06, "H86": -0.07}, "gap_eV": {"r²SCAN+rVV10": 2.15, "HSE06-D3(BJ)": 2.49}, "dipole_e_Å": -0.04}]}, "structures": {"about": "Positions in Å of the reacting groups and the atoms that hold them, with the vacuum along +z. The minima and saddles are r²SCAN+rVV10's. The slab is periodic in its plane, so two bonded atoms may be printed a cell apart.", "the path's start": "Ge28 6.00 1.41 11.23; Ge37 4.00 -1.42 13.24; Ge39 8.00 -1.42 13.24; Ge45 6.00 0.00 13.23; Ge49 6.00 1.42 15.20; Ge55 4.00 2.81 15.21; Ge57 8.00 2.81 15.21; H73 6.00 0.52 16.45; H85 6.28 -1.09 18.58; H86 5.73 -1.03 19.08", "the saddle": "Ge28 6.00 1.35 11.30; Ge37 4.11 -1.36 13.22; Ge39 7.88 -1.36 13.22; Ge45 6.00 0.22 13.49; Ge49 6.00 2.42 16.17; Ge55 3.80 3.01 15.27; Ge57 8.19 3.01 15.27; H73 6.00 2.49 17.73; H85 6.00 0.55 16.66; H86 6.00 0.50 15.84", "the path's end": "Ge28 6.00 1.41 11.20; Ge37 3.99 -1.43 13.22; Ge39 8.01 -1.43 13.22; Ge45 6.00 -0.06 13.13; Ge49 6.00 2.33 16.43; Ge55 3.91 3.02 15.36; Ge57 8.10 3.02 15.36; H73 6.00 3.05 17.80; H85 6.00 0.83 16.72; H86 6.00 0.86 14.36"}, "run_times": ["search for the step's paths with the learned potential PET-MAD and D3(BJ), 2 runs (86 atoms): 2,031 to 2,475 s each on 16 vCPUs (AMD EPYC).", "starts for a second search with the learned potential PET-MAD and D3(BJ), 2 runs (86 atoms): 172 to 201 s each on 8 vCPUs (AMD EPYC).", "searches for saddles and their ends with a learned potential, and not DFT, 2 runs (86 atoms): 26 to 49 s each on one shared H100.", "search for the lowest product with the learned potential PET-MAD and D3(BJ) (86 atoms): 180 s on 16 vCPUs (AMD EPYC).", "first guesses at the step's saddles with the learned potential PET-MAD and D3(BJ) (86 atoms): 220 s on 16 vCPUs (AMD EPYC).", "relaxations with a learned potential, and not DFT (86 atoms): 25 s on one shared H100.", "checks of the proposed structures with the learned potential PET-MAD and D3(BJ) (86 atoms): 15 s on 8 vCPUs (Intel Xeon).", "single points on a second search's paths with the learned potential PET-MAD and D3(BJ) (86 atoms): 38 s on 4 vCPUs (AMD EPYC).", "single points of a molecule or a capped cluster in HSE06-D3(BJ), ωB97M-V, r²SCAN+rVV10, in a triple-zeta basis, in PySCF, 4 runs (23 to 25 atoms): 184 to 262 s each on 16 vCPUs (AMD EPYC, Intel Xeon).", "single points of a molecule or a capped cluster in HSE06-D3(BJ), ωB97M-V, r²SCAN+rVV10, in a triple-zeta basis, in PySCF (2 atoms): 5 s on 8 vCPUs (AMD EPYC)."]}